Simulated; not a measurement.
{"formula": "Na2TlHgCl6", "space_group": "R3", "property": "electric field gradients and quadrupole couplings", "method": {"name": "r²SCAN+rVV10", "program": "dft", "known_error": "These runs use the DFT code's usual PAW data, as the ground state did."}, "notes": ["The gradients are for atoms at rest. Vzz is the tensor's principal value of largest size. A coupling is the size of eQVzz/h, for the isotope's tabulated quadrupole moment Q (Stone, IAEA, INDC(NDS)-0833, 2021). A site's number counts its element's sites in the structure's order.", "Spin–orbit coupling is left out, which can move the gradients at and beside Tl and Hg. In our tests it moved some heavy elements' by next to nothing, and Bi's in Bi₂Se₃ by over half.", "We haven't compared a gradient at Tl and Hg with measurement, so the known error doesn't cover it.", "The gradients are those of the magnetic state, whose order, uneven filling of the orbitals or slight distortion can give a site a gradient or an asymmetry that the structure's symmetry forbids. Where it makes a site's atoms differ, the largest is given. An NQR line leaves out the hyperfine field of that order, which would split it.", "The remaining notes are on the crystal's structure and ground state.", "Without a U, r²SCAN+rVV10 can turn an insulating oxide or halide with moments into a metal.", "r²SCAN+rVV10 can give a metal moments that are too large, or that the real one lacks, and can choose the wrong order."], "caution": "The crystal's structure or ground state is in some doubt; see the notes after the results.", "structure": {"cell": {"a": 6.914, "c": 18.818}, "sites": [["Na", "3a", 0, 0, 0], ["Na", "3a", 0, 0, 0.4971], ["Tl", "3a", 0, 0, 0.1972], ["Hg", "3a", 0, 0, 0.6956], ["Cl", "9b", 0.0283, 0.3441, 0.7638], ["Cl", "9b", 0.0359, 0.6717, 0.2679]], "relaxed_in": "r²SCAN+rVV10", "starting_structure": "a calculated one from the Alexandria database"}, "values": {"sites": {"Na1": {"Vzz_1e21_V_per_m2": 0.23, "asymmetry": 0.01, "isotope": "23Na", "quadrupole_coupling_size_MHz": 0.568, "highest_NQR_line_MHz": 0.284}, "Na2": {"Vzz_1e21_V_per_m2": 0.07, "asymmetry": 0.01, "isotope": "23Na", "quadrupole_coupling_size_MHz": 0.18, "highest_NQR_line_MHz": 0.09}, "Tl": {"Vzz_1e21_V_per_m2": 1.92, "asymmetry": 0.01}, "Hg": {"Vzz_1e21_V_per_m2": 1.77, "asymmetry": 0.02, "Vzz_axis": "along c", "isotope": "201Hg", "quadrupole_coupling_size_MHz": 16.6, "highest_NQR_line_MHz": 8.28}, "Cl1": {"Vzz_1e21_V_per_m2": 12.9, "asymmetry": 0.23, "isotope": "35Cl", "quadrupole_coupling_size_MHz": 25.5, "highest_NQR_line_MHz": 12.9}, "Cl2": {"Vzz_1e21_V_per_m2": 12.7, "asymmetry": 0.23, "isotope": "35Cl", "quadrupole_coupling_size_MHz": 25.1, "highest_NQR_line_MHz": 12.7}}}, "ground_state": {"method": "r²SCAN+rVV10", "program": "dft", "energy_above_hull_meV_per_atom": 75, "magnetic_order": "antiferromagnetic", "kind_of_order_is_decided_in_this_method": false}, "notes_on_the_results": {"notes": ["At Na1, Na2, Tl, Cl1 and Cl2, a coarser mesh of k-points may change the gradient by up to a quarter, or by 0.04 × 10²¹ V/m² where it is small.", "The remaining notes are on the crystal's structure and ground state.", "The magnetic order is undecided, since the lowest states are too close to rank with confidence.", "By the formula's charges, its Tl has a partly filled s shell, so in the real crystal those ions may split into two valences, and have no moments. In our tests the lowest forms of BaBiO₃, SrBiO₃ and BiO₂ had two Bi sites and no moments."]}, "run_times": {"this_property": ["r²SCAN+rVV10 single point with electric field gradients (20 atoms, 360 k-points, spin-polarised): 95 s on 16 vCPUs (Intel Xeon).", "r²SCAN+rVV10 single point with electric field gradients on a coarser k-mesh as a check (20 atoms, 168 k-points, spin-polarised): 78 s on 16 vCPUs (Intel Xeon).", "Together these used 46 vCPU-minutes."]}}